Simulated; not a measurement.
{"formula": "BaSr2O3", "space_group": "P-3m1", "property": "point defect", "of": {"defect": "K on Ba's site"}, "method": {"name": "r²SCAN supercell at one k-point, searched from several starting structures in PBEsol, relaxed in VASP, given its energies by single points in our DFT code, corrected for its size, and set against HSE06's band edges", "program": "VASP 6.6.1 for the supercells' structures, with our DFT code for their energies, our DFT code for the band edges and the permittivity, and pydefect 0.10.1 for the correction", "known_error": "Twenty-four acceptors' levels were 0.26 eV from measured ones on average, and mostly too deep; formation energies were 0.5 eV off for Schottky and Frenkel pairs, nearly all in halides, and a like calculation of neutral oxygen vacancies was 0.8 eV off. All those tests but the oxygen vacancies' had VASP's energies for the supercells, and not our DFT code's. The cells weren't relaxed again in our DFT code, which would usually change the energies only slightly."}, "notes": ["Charges from +1 to −1 were calculated, in a supercell of 54 atoms whose images lie 11.2 Å apart. There, at one mean-value k-point, away from Γ, VASP relaxed ten defect structures with PBEsol, and then, with r²SCAN, the best at each charge that the defect held. A relaxation stops, often at its first step in the second functional, once it is predicted to gain under 4 meV more in the first or 8 meV in the second, and that gain is counted. One that runs out of steps may have up to 50 meV left. The size correction (after Kumagai and Oba) uses a static permittivity of 23 to 25 by axis.", "The remaining notes are on the crystal's structure and ground state.", "The gap in r²SCAN is typically 20 to 30% too narrow, by our tests."], "caution": "Some of these results are doubtful; see the notes after them.", "values": {"host_band_gap_eV": 4.16, "stable_charges": [-1], "further_charges_may_be_stable": true, "transition_levels": [], "formation_energy_with_fermi_level_at_valence_band_top_eV": {"-1": 1.32}, "formation_energy_with_fermi_level_in_mid_gap_eV": -0.75, "growth_for_these_energies": {"favours_the_defect": "most", "chemical_potentials_from_elements_at_0_K_eV": {"K": -1.14, "Ba": -4.3}, "in_equilibrium_with": ["the phases into which the crystal would decompose, in its place", "solid BaO from the Materials Project", "solid K₂O₂ from the Materials Project"]}}, "structure": {"cell": {"a": 3.731, "c": 9.195}, "sites": [["Ba", "1a", 0, 0, 0], ["Sr", "2d", "1/3", "2/3", 0.3404], ["O", "1b", 0, 0, 0.5], ["O", "2d", "1/3", "2/3", 0.8189]], "relaxed_in": "r²SCAN", "starting_structure": "a calculated one from the Open Quantum Materials Database"}, "ground_state": {"method": "r²SCAN", "program": "our DFT code", "energy_above_hull_meV_per_atom": 20, "magnetic_order": "none"}, "notes_on_the_results": {"notes": ["Aligned by the mean electrostatic potential, HSE06's valence-band top lies 0.74 eV below r²SCAN's, and its conduction-band bottom 0.32 eV above r²SCAN's, whose gap is 3.09 eV with the supercell's settings. Unless it is said below, a deep level stays put while those edges move, so its depth changes by that edge's shift.", "The formation energies and levels are from single points in our DFT code with r²SCAN, at the same k-point, on the structures that VASP relaxed: the perfect cell's and the defect's at charges of +1 and −1, and also as the trapped hole distorts it. The elements' energies are our DFT code's too, as the chemical potentials are. The structures, the spins, the orbitals that decide which states count and the relaxation that follows a capture are VASP's. So are r²SCAN's own gap and band edges above, and the energy by which the perfect crystal traps a carrier, which therefore compares only roughly with the energies here.", "It isn't known whether the defect can turn positive.", "At a charge of −1, it has 6 O at 2.82 Å, where Ba had 6 O at 2.72 Å. At a charge of 0 the defect has the localised hole. 72% of its orbital is on one O, with 11% on another O and 7% on one Ba, up to 5.2 Å away. The first O's 3 bonds to Sr, of 2.51 to 2.57 Å, lengthen by between 0.08 and 0.22 Å, its 2 bonds to Ba, of 2.71 Å, change by between −0.08 and +0.22 Å, and its bond to K, of 2.82 Å, shortens by 0.03 Å.", "At a charge of +1 it or the atoms near it can rearrange, but the best such structure that was found misses being stable by 0.24 eV where it comes nearest: it has 6 O at 2.49 to 2.99 Å, where Ba had 6 O at 2.72 Å, and lies 0.5 Å off the site, and 2 O atoms have moved 1.1 Å towards the defect's site, and two O have formed a bond of 1.54 Å.", "These energies put the crystal 20 meV per atom above its competing phases of other formulas, which is within the functional's error, so it is taken as level with them, which narrows the chemical potentials' range or fixes them.", "The following capture's numbers are only for information, and aren't settled, since the energy of one of its two charges isn't. At a charge of 0 the defect can capture an electron from the conduction-band bottom, which frees 3.48 eV. The atoms then move, by 3.4 amu^½ Å in mass-weighted distance, and give 1.26 eV to phonons, so the emission peaks at 2.22 eV. Of that relaxation, 0.45 eV is the correction for the cell's size, mostly for the ions' polarisation beyond it. The motion and its forces are only those within the cell. By the forces that set off that motion, the phonons' mean energy is 37 meV, and so the Huang–Rhys factor is 34. That makes the band 0.51 eV wide at half its height in the cold, and 0.65 eV at 300 K. The two states' parabolas cross 0.97 eV up, which is the classical barrier to capture without light. Any error in HSE06's gap passes into these energies.", "A hole traps itself beside it by 0.62 eV, and in the perfect crystal by 0.47 eV, both by VASP, so the defect hardly binds it, and the energy and levels at a charge of 0 aren't counted.", "These numbers aren't settled, and are only for information. With the Fermi level at the valence-band top, the formation energy came out at 0.89 eV at a charge of +1 and 0.65 eV at 0. A localised carrier's energy is from an orbital of the distorted cell without it, and moves with its band edge from r²SCAN to HSE06. Counted from the valence-band top, the runs put the level (0/−1) at 0.67 eV.", "O₂ is taken as no richer than at 1000 K and 1 bar, and all else is at 0 K. With the Fermi level less than 2.83 eV below the conduction-band bottom its energy is below zero, so it would form until it had pushed the Fermi level back.", "Only the nearest neighbours are listed, so longer bonds may be left out. HSE06 often makes so wide a gap too narrow, by a few tenths of an eV or, in the widest, by over 2 eV, so levels may lie further from one edge or both than is given, and one just inside the true gap may be missed. The edges' error also passes into the formation energies of charged states, and of those with a shallow or localised carrier."]}, "run_times": {"this_property": ["Our DFT code, r²SCAN single point, 5 runs: from 3 s (6 atoms, 72 k-points) to 53 s (54 atoms, 1 k-point, charged cell) on 4 vCPUs (Intel Xeon), summing to 2.9 min.", "Our DFT code, HSE06 single point with band energies (6 atoms, 50 k-points, bands at 1 k-point): 14 s on 16 vCPUs (AMD EPYC).", "Our DFT code, r²SCAN single point with band energies, 2 runs (6 atoms, 243 k-points): 5 s (bands at 4 k-points) and 21 s (bands at 19 k-points) on 4 vCPUs (Intel Xeon).", "Our DFT code, r²SCAN DFPT Γ-point phonons, permittivity and Born charges with their ground state (6 atoms, 72 k-points, further k-points of its own for the field's response): 23 s on 4 vCPUs (Intel Xeon Platinum 8488C).", "pydefect, finite-size charge corrections, 13 runs: 2 to 4 s each on 4 vCPUs (AMD EPYC), summing to 29 s.", "Its runs, timed or not, include those on the perfect crystal, and any on an element, but not those behind its hull of competing phases."]}}